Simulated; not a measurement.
{"material": "amorphous SiO₂/largely crystalline HfO₂ with an oxide layer of 75% Pb and 25% Cs", "family": "dipole layers between amorphous silica and largely crystalline hafnia", "design": {"dopant": "Cs", "codopant": "Pb", "share": 75}, "added_cations_1e14_per_cm2": {"Cs": 1.81, "Pb": 5.44}, "method": "Learned potentials made this structure. NEP89 quenched the two films, and PET-MAD relaxed them, and then, with every mass set to 25 u, melted the middle of the stack at 5000 K, held it at 3200 K for 4.5 ps, cooled it to 1400 K in 9 ps and then to 100 K, and relaxed it. r²SCAN at 500 eV (PAW, Γ point, dipole correction) then relaxed it for up to 12 steps, towards 0.12 eV/Å. Atoms tagged 0 stayed where the potentials put them, and those tagged 2 moved as one body. The undoped stacks' and crystalline oxides' values were calculated beforehand in the DFT code, with the same PAW files. A threshold shift is the vacuum step of a blank, which is the same stack with a layer of HfO₂, less this stack's.", "check_against_measurements": "This method missed its check: for six elements, differences between mean shifts were 0.32 V off, where 0.25 was allowed and predicting no change gives 0.44. That supports a large change's direction, and not its size. The other quantities are unchecked. No measured shift was compared for Cs. No measured shift was compared for Pb.", "limits": "There is no silicon channel, gate metal or fixed charge, and the layer was put at the interface by hand. The potentials have no explicit long-range electrostatics. PET-MAD's energies favour large dipoles more than r²SCAN's do, so it probably exaggerates differences between layers. The slab's free faces can set its gap. The melt's height is fixed by an assumed volume for each oxide, which the added thickness mostly repeats.", "note": "This is one small glass. Its step scatters from glass to glass by 0.6 to 1.2 V, depending on the layer, so only the mean of many is a prediction. A state's shares are as the DFT code divides it among the atoms, and another division would give other shares.", "zero_of_the_shifts": "The blank only adds HfO₂ to HfO₂, which should shift nothing, yet its vacuum step lies 0.26 ± 0.05 V from that of the stack with no layer, for an unknown cause. So the zero of these shifts is unsure by about that much, and those from the blank were mostly more negative than the measured ones.", "threshold_shift_of_all_cells_V": {"mean": -1.32, "standard_error": 0.08, "cells": 127, "mean_from_the_stack_with_no_layer": -1.052}, "r2SCAN": {"vacuum_step_hafnia_less_silica_eV": -0.128, "slab_gap_eV": 2.239, "highest_filled_state_shares": {"O": 0.72, "Si": 0.01, "Hf": 0.02, "Pb": 0.24, "Cs": 0.01}, "lowest_empty_state_shares": {"O": 0.42, "Si": 0.22, "Hf": 0.0, "Pb": 0.36, "Cs": 0.0}, "threshold_shift_V": -1.211, "largest_force_left_eV_per_angstrom": 0.066, "dopants": {"Cs": {"effective_coordination_number": 7.98, "oxygen_bond_angstrom": 3.146, "share_of_its_oxygens_on_Si": 0.67, "share_of_its_oxygens_on_Hf": 0.4}, "Pb": {"effective_coordination_number": 2.54, "oxygen_bond_angstrom": 2.259, "share_of_its_oxygens_on_Si": 0.79, "share_of_its_oxygens_on_Hf": 0.29}}, "Si_O_Si_bridges": 41, "oxygens_on_one_Si": 14, "O_O_bonds": 0}, "structure_from_the_learned_potentials": {"cell_angstrom": [10.5, 10.5, 30.0], "elements": "O Si O O O O Si O O O Si O O O Si O O Si O Si O Si O O O Si O Si Si O Si Si O O O O Si O O O O O Si O O O O O Si Si Si Si O O O O O O O O Si O O Si Si Si O O Si O Si O Hf O O O Hf Hf Hf O O O Hf Hf O O O Hf Hf O O Hf O O O O Hf O O Hf Hf Hf O O O O O O Hf O Hf O O O O O Hf O Hf Hf O Hf O Hf O O O O O O Hf O Hf O O O O O Hf Hf O O O O O Pb Cs O O O Pb Pb Pb O Pb O Pb O Cs", "tags": "101011110110010110111010100010111101110000100001001010100100000101101100222222211122122112121111122112221122211121212121212121212211221212111211111111111111111", "positions_angstrom": [[5.858, 6.25, 17.321], [9.276, 6.598, 8.824], [1.394, 0.925, 10.647], [2.996, 5.014, 5.107], [9.596, 1.72, 9.919], [7.942, 7.705, 12.183], [9.649, 4.248, 17.434], [10.147, 9.061, 12.363], [1.563, 6.036, 6.838], [8.73, 6.196, 10.249], [0.54, 2.432, 10.03], [9.256, 2.443, 7.392], [2.486, 1.594, 8.832], [7.833, 10.221, 13.096], [8.118, 1.306, 7.281], [8.333, 9.937, 10.55], [4.337, 5.746, 12.219], [5.619, 5.34, 8.378], [3.99, 0.949, 11.055], [2.908, 0.542, 9.953], [1.802, 9.361, 20.863], [3.418, 9.474, 7.361], [5.159, 3.289, 11.663], [8.483, 7.932, 8.306], [5.517, 1.043, 13.065], [4.455, 5.193, 5.81], [5.246, 6.572, 5.448], [1.819, 4.564, 6.175], [7.165, 1.248, 12.977], [4.248, 5.209, 7.468], [4.394, 1.991, 12.31], [0.482, 4.615, 12.477], [3.007, 5.82, 14.472], [9.552, 5.443, 12.513], [0.328, 7.123, 8.771], [6.945, 5.266, 12.032], [8.576, 9.219, 12.033], [1.621, 5.798, 12.111], [0.644, 3.569, 8.679], [4.739, 2.2, 7.524], [10.146, 8.079, 6.397], [4.772, 8.794, 6.786], [8.281, 6.152, 11.801], [6.522, 4.073, 7.859], [7.016, 1.912, 6.247], [3.622, 9.763, 8.964], [6.17, 6.789, 7.906], [7.453, 1.717, 11.415], [5.922, 2.996, 6.768], [5.887, 7.631, 6.533], [8.141, 1.024, 10.132], [8.675, 8.676, 6.88], [3.219, 2.429, 13.265], [8.685, 10.321, 6.929], [0.567, 3.467, 11.283], [0.257, 4.085, 6.072], [2.465, 3.141, 6.696], [0.178, 5.539, 17.505], [2.119, 8.528, 7.214], [7.323, 1.287, 8.695], [10.026, 3.853, 7.525], [3.101, 0.407, 6.628], [5.366, 3.873, 5.508], [5.458, 4.863, 11.494], [0.922, 7.451, 7.277], [6.667, 7.66, 17.348], [7.671, 2.196, 14.122], [9.201, 5.213, 7.925], [2.992, 6.287, 12.958], [5.385, 5.28, 9.937], [3.167, 1.871, 7.376], [7.318, 8.254, 6.043], [9.766, 2.39, 23.363], [8.412, 9.394, 24.824], [3.161, 5.89, 24.833], [8.411, 5.89, 24.825], [9.779, 5.889, 23.356], [7.11, 4.138, 24.462], [9.779, 9.391, 23.355], [9.533, 5.842, 21.218], [6.994, 5.941, 20.88], [4.377, 7.651, 19.322], [1.864, 7.64, 24.463], [7.116, 7.641, 24.455], [1.819, 5.931, 21.073], [8.353, 0.654, 22.873], [5.962, 2.392, 24.891], [0.118, 2.293, 19.334], [8.18, 7.645, 20.759], [3.103, 4.132, 22.882], [7.986, 7.823, 16.469], [1.857, 0.642, 24.47], [9.488, 0.528, 19.241], [4.321, 9.421, 21.203], [5.911, 2.446, 17.165], [4.246, 4.196, 19.157], [5.597, 9.427, 19.414], [0.709, 2.39, 24.893], [5.632, 4.138, 23.078], [5.647, 2.397, 19.05], [3.052, 4.247, 20.77], [4.527, 5.89, 23.361], [0.383, 4.138, 23.08], [5.971, 5.895, 24.883], [1.56, 0.955, 19.479], [9.547, 2.422, 21.134], [3.115, 7.642, 22.879], [5.631, 0.644, 23.079], [4.515, 2.392, 23.37], [1.359, 3.871, 19.751], [3.064, 0.531, 20.754], [4.326, 5.866, 21.195], [5.972, 9.389, 24.885], [6.993, 9.35, 20.94], [5.642, 7.642, 23.067], [1.588, 7.52, 19.168], [7.11, 0.643, 24.462], [6.961, 2.379, 20.873], [4.526, 9.392, 23.363], [0.285, 9.313, 19.46], [3.153, 2.393, 24.851], [2.945, 7.628, 20.73], [8.354, 4.131, 22.874], [8.03, 4.136, 20.735], [0.72, 5.894, 24.887], [0.47, 9.327, 17.418], [3.16, 9.393, 24.835], [3.923, 2.389, 21.183], [0.383, 0.645, 23.08], [3.102, 0.654, 22.884], [5.556, 5.826, 19.343], [9.605, 7.6, 19.327], [1.858, 4.137, 24.469], [8.403, 2.392, 24.842], [9.339, 4.235, 19.115], [0.394, 7.641, 23.07], [6.969, 7.71, 19.015], [8.366, 7.642, 22.869], [8.092, 0.624, 20.727], [0.383, 5.901, 19.631], [9.523, 9.373, 21.222], [0.719, 9.388, 24.886], [6.801, 0.603, 19.116], [2.898, 9.829, 15.135], [8.473, 4.455, 16.421], [1.306, 8.297, 11.189], [0.586, 0.952, 13.941], [6.75, 4.16, 19.142], [0.751, 3.952, 13.885], [4.295, 0.58, 19.16], [2.818, 9.487, 17.247], [2.579, 3.75, 15.101], [10.151, 7.477, 16.204], [10.394, 2.794, 17.382], [6.556, 3.867, 15.57], [5.718, 9.002, 17.295], [4.542, 9.061, 14.11], [2.944, 7.916, 12.76], [8.143, 0.439, 16.519]]}, "structure_after_r2SCAN": {"cell_angstrom": [10.5, 10.5, 30.0], "elements": "O Si O O O O Si O O O Si O O O Si O O Si O Si O Si O O O Si O Si Si O Si Si O O O O Si O O O O O Si O O O O O Si Si Si Si O O O O O O O O Si O O Si Si Si O O Si O Si O Hf O O O Hf Hf Hf O O O Hf Hf O O O Hf Hf O O Hf O O O O Hf O O Hf Hf Hf O O O O O O Hf O Hf O O O O O Hf O Hf Hf O Hf O Hf O O O O O O Hf O Hf O O O O O Hf Hf O O O O O Pb Cs O O O Pb Pb Pb O Pb O Pb O Cs", "tags": "101011110110010110111010100010111101110000100001001010100100000101101100222222211122122112121111122112221122211121212121212121212211221212111211111111111111111", "positions_angstrom": [[5.88, 5.557, 16.858], [9.276, 6.598, 8.824], [1.389, 0.928, 10.638], [2.996, 5.014, 5.107], [9.605, 1.705, 9.888], [7.922, 7.634, 12.1], [9.724, 3.602, 16.976], [10.138, 8.973, 12.317], [1.563, 6.036, 6.838], [8.729, 6.137, 10.221], [0.545, 2.419, 10.034], [9.256, 2.443, 7.392], [2.486, 1.594, 8.832], [7.747, 10.08, 12.964], [8.118, 1.306, 7.281], [8.392, 9.884, 10.465], [4.345, 5.608, 12.298], [5.619, 5.34, 8.378], [3.976, 0.894, 11.076], [2.898, 0.535, 9.958], [1.863, 8.666, 20.383], [3.418, 9.474, 7.361], [5.172, 3.222, 11.548], [8.483, 7.932, 8.306], [5.55, 1.061, 13.055], [4.455, 5.193, 5.81], [5.246, 6.572, 5.448], [1.819, 4.564, 6.175], [7.196, 1.141, 12.895], [4.248, 5.209, 7.468], [4.403, 1.977, 12.291], [0.499, 4.591, 12.481], [2.936, 5.898, 14.5], [9.56, 5.409, 12.494], [0.328, 7.123, 8.771], [6.955, 5.18, 11.981], [8.582, 9.129, 11.941], [1.632, 5.775, 12.104], [0.644, 3.569, 8.679], [4.739, 2.2, 7.524], [10.146, 8.079, 6.397], [4.772, 8.794, 6.786], [8.279, 6.082, 11.773], [6.522, 4.073, 7.859], [7.016, 1.912, 6.247], [3.622, 9.763, 8.964], [6.17, 6.789, 7.906], [7.447, 1.645, 11.355], [5.922, 2.996, 6.768], [5.887, 7.631, 6.533], [8.171, 0.975, 10.098], [8.675, 8.676, 6.88], [3.249, 2.47, 13.235], [8.685, 10.321, 6.929], [0.577, 3.454, 11.282], [0.257, 4.085, 6.072], [2.465, 3.141, 6.696], [0.362, 4.801, 17.055], [2.119, 8.528, 7.214], [7.323, 1.287, 8.695], [10.026, 3.853, 7.525], [3.101, 0.407, 6.628], [5.366, 3.873, 5.508], [5.453, 4.803, 11.476], [0.922, 7.451, 7.277], [6.678, 6.977, 16.847], [7.87, 1.991, 14.02], [9.201, 5.213, 7.925], [3.008, 6.264, 12.958], [5.347, 5.302, 9.933], [3.167, 1.871, 7.376], [7.318, 8.254, 6.043], [9.833, 1.68, 22.875], [8.478, 8.684, 24.335], [3.228, 5.18, 24.345], [8.478, 5.179, 24.337], [9.846, 5.179, 22.868], [7.177, 3.427, 23.974], [9.846, 8.681, 22.866], [9.598, 5.136, 20.735], [7.06, 5.261, 20.399], [4.444, 6.941, 18.865], [1.931, 6.929, 23.975], [7.183, 6.93, 23.966], [1.896, 5.214, 20.596], [8.42, -0.056, 22.385], [6.028, 1.682, 24.403], [0.162, 1.587, 18.839], [8.243, 6.943, 20.263], [3.17, 3.422, 22.394], [7.965, 7.144, 15.925], [1.923, -0.068, 23.982], [9.531, -0.166, 18.761], [4.381, 8.729, 20.711], [5.983, 1.784, 16.749], [4.29, 3.516, 18.66], [5.645, 8.726, 18.942], [0.776, 1.68, 24.404], [5.699, 3.428, 22.59], [5.687, 1.694, 18.621], [3.116, 3.531, 20.285], [4.594, 5.18, 22.872], [0.45, 3.427, 22.592], [6.038, 5.185, 24.395], [1.608, 0.26, 18.992], [9.617, 1.725, 20.639], [3.182, 6.932, 22.391], [5.698, -0.066, 22.59], [4.582, 1.681, 22.882], [1.426, 3.138, 19.282], [3.115, -0.171, 20.262], [4.394, 5.148, 20.712], [6.039, 8.678, 24.396], [7.052, 8.634, 20.46], [5.709, 6.932, 22.578], [1.635, 6.824, 18.718], [7.176, -0.067, 23.974], [7.032, 1.677, 20.407], [4.593, 8.682, 22.874], [0.338, 8.602, 18.989], [3.219, 1.683, 24.363], [3.005, 6.928, 20.255], [8.42, 3.421, 22.386], [8.099, 3.44, 20.264], [0.786, 5.184, 24.399], [0.471, 8.651, 16.95], [3.227, 8.683, 24.346], [4.024, 1.678, 20.668], [0.45, -0.066, 22.591], [3.169, -0.056, 22.396], [5.613, 5.127, 18.893], [9.656, 6.878, 18.815], [1.925, 3.427, 23.981], [8.47, 1.682, 24.354], [9.414, 3.553, 18.644], [0.46, 6.931, 22.582], [7.028, 7.04, 18.5], [8.433, 6.932, 22.381], [8.147, -0.082, 20.252], [0.462, 5.188, 19.171], [9.584, 8.662, 20.726], [0.786, 8.677, 24.398], [6.834, -0.1, 18.664], [3.021, 9.792, 14.911], [8.525, 4.008, 16.056], [1.359, 8.25, 11.184], [0.639, 0.916, 13.961], [6.803, 3.46, 18.695], [0.763, 3.961, 13.902], [4.318, -0.149, 18.646], [2.812, 8.797, 16.806], [2.617, 3.779, 15.135], [10.145, 6.764, 15.77], [10.39, 2.11, 16.872], [6.535, 3.434, 15.339], [5.718, 8.315, 16.796], [4.723, 9.053, 13.98], [3.034, 7.863, 12.65], [8.183, -0.242, 16.1]]}, "run_times": ["melt and quench of 2 cells with the learned potential PET-MAD, 64 runs (159 atoms): 3,173 to 6,071 s each on 4 vCPUs (AMD EPYC).", "r²SCAN relaxation, 127 runs (159 atoms): 117 to 1,198 s each on 16 vCPUs (AMD EPYC, Intel Xeon).", "HSE06 single point, 4 runs (159 atoms): 474 to 796 s each on 16 vCPUs (AMD EPYC, Intel Xeon)."]}